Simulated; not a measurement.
{"formula": "RuSi0.233Al0.767", "space_group": "Pm-3m", "property": "random alloy", "of": {"alloy": "RuSi1-xAlx", "x": 0.767}, "method": {"name": "r²SCAN on a special quasirandom cell of 60 atoms, at 0 K and without the entropy of mixing", "program": "The DFT code, and icet 4.0 for the arrangement", "known_error": "We have no test on such alloys, and in our tests on eight alloys of two metals, the mixing energy missed the measured or fitted one by 17 meV per atom on average, and by 48 in Cu–Au."}, "notes": ["Neither end member was found to have moments, and the cell was calculated without spin.", "The distances are means over each shared site's 8 nearest atoms.", "The formation energy is relative to hcp Ru, fcc Al and diamond Si.", "Our list of phases has no other structure of this formula, so none was compared."], "values": {"mixing_energy_meV_per_atom": -51.4, "interaction_parameter_eV_per_shared_site": -0.574, "formation_energy_eV_per_atom": -0.749, "density_g_per_cm3": 8.2, "volume_Å3_per_atom": 12.99, "volume_above_vegards_law_percent": -0.4, "mean_nearest_neighbour_distances_Å": {"Ru–Si": 2.52, "Ru–Al": 2.58}}, "structure": {"cell": {"a": 2.962}, "sites": [["Ru", "1a", 0, 0, 0], [{"Si": 0.233, "Al": 0.767}, "1b", 0.5, 0.5, 0.5]], "relaxed_in": "r²SCAN", "starting_structure": "one between the relaxed RuSi and RuAl, both begun in the structure of RuSi, which is a calculated one from the Materials Project"}, "ground_state": {"method": "r²SCAN", "program": "dft", "energy_above_hull_meV_per_atom": 2}, "notes_on_the_results": {"notes": ["Among measured and predicted phases the hull is of Ru4Al3Si (R-3m) and Ru6Al5Si (Cmmm), and lies 53 meV per atom below the end members in this structure, from which the mixing energy is taken.", "The mixing energy takes the end members on the cell's own k-points, and would be −51.8 meV per atom with them on their usual meshes. In our tests on small cells of metals, the k-points left errors of up to 4 meV per atom in the mixing energy.", "The structure is the supercell's average, in RuSi's symmetry, and the atoms lie up to 0.11 Å from its sites. A learned potential took the relaxation's first steps, and DFT finished it."]}, "run_times": {"this_property": ["r²SCAN single point, 14 runs: from 3 s (2 atoms, 500 k-points, spin-polarised) to 27 s (2 atoms, 4,200 k-points) on 4 vCPUs (AMD EPYC), summing to 1.7 min.", "r²SCAN single point (60 atoms, 140 k-points): 2.8 min on 16 vCPUs (AMD EPYC).", "r²SCAN relaxation, 4 runs (2 atoms, 4 steps): from 5 s (3,456 k-points) to 8 s (8,788 k-points) on 4 vCPUs (AMD EPYC), summing to 24 s.", "r²SCAN relaxation (60 atoms, 60 k-points, 4 steps): 2.0 min on 16 vCPUs (AMD EPYC).", "r²SCAN single point with band energies, 2 runs (2 atoms, bands at 288 k-points): 5 s (2,048 k-points) and 6 s (13×13×13 k-mesh) on 4 vCPUs (AMD EPYC).", "The learned potential PET-MAD, first guess at the structure, which DFT may not use (2 atoms): 13 s on 4 vCPUs (AMD EPYC).", "The learned potential PET-MAD, relaxations of the shaken end members, with the choice of their supercell (60 atoms): 31 s on 4 vCPUs (AMD EPYC).", "icet and the learned potential PET-MAD, search for a special quasirandom structure, and its relaxation to start DFT from (60 atoms): 23 s on 4 vCPUs (AMD EPYC).", "Together these used 90 vCPU-minutes.", "Its runs, timed or not, include those on its pure end members."]}}